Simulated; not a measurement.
{"formula": "CsK2Mg2F7", "space_group": "I4/mmm", "property": "band gap", "method": {"name": "HSE06, without phonons or spin–orbit coupling, but for the values that name the coupling", "program": "dft"}, "notes": ["The change that spin–orbit coupling makes to the gap is from HSE06 made self-consistent with it.", "Coordinates of k are in the reciprocal axes of the conventional cell."], "values": {"band_gap_eV": 8.66, "gap_type": "indirect", "valence_top_at": "zone-boundary point k = (0.5, 0.5, 0)", "conduction_bottom_at": "Γ", "least_direct_gap_eV": 8.85, "least_direct_gap_at": "Γ", "band_gap_with_spin_orbit_eV": 8.47, "least_direct_gap_with_spin_orbit_eV": 8.66}, "structure": {"cell": {"a": 4.071, "c": 21.536}, "sites": [["Cs", "2a", 0, 0, 0], ["K", "4e", 0, 0, 0.1877], ["Mg", "4e", 0, 0, 0.4002], ["F", "2b", 0, 0, 0.5], ["F", "4e", 0, 0, 0.3088], ["F", "8g", 0, 0.5, 0.1011]], "relaxed_in": "r²SCAN", "starting_structure": "a calculated one, made by putting other elements into a structure from the Materials Project or the Crystallography Open Database and relaxing it with the learned potential PET-OMat"}, "ground_state": {"method": "r²SCAN", "program": "dft", "energy_above_hull_meV_per_atom": 42, "band_gap_eV": 7.49, "magnetic_order": "none"}, "notes_on_the_results": {"on_the_method": {"known_error": "In our tests on 19 halides to which it gave over 6 eV, HSE06 was 2 eV narrower than the measured gap on average."}}, "run_times": {"this_property": ["HSE06 single point with band energies (12 atoms, 49 k-points, bands at 4 k-points): 12 s on 16 vCPUs (Intel Xeon).", "r²SCAN+SOC single point with band energies (12 atoms, 49 k-points, with a search for the band edges over many further k-points): 12 s on 16 vCPUs (Intel Xeon).", "HSE06+SOC single point with band energies (12 atoms, 49 k-points, bands at 1 k-point): 60 s on 16 vCPUs (Intel Xeon).", "Together these used 22 vCPU-minutes."]}}